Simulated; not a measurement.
{"kind": "a ferroelectric domain wall's energy and its barrier to moving", "material": "GaN", "phase": "wurtzite (P6₃mc), whose non-polar parent has flat hexagonal layers. That phase is assumed, and needn't be the stable one, nor switch in practice", "condition": "a bulk crystal strained across its polar axis, by −2% in both directions, with c relaxed, as in a film", "wall": "180° wall on (31-40), an IDB* with a kink every 3½ cells, whose step moves those kinks", "method": "Plane-wave PAW DFT at 0 K, with no applied field and no zero-point energy, in our DFT code, whose builds are named with the runs below. The main method is r²SCAN+rVV10, on whose forces the structures were relaxed. The periodic cell has 140 sites and two walls, and is 26 Å long. Its first two vectors are the single domain's, and its third was free, under that domain's own stress, so that the energies are enthalpies. The two domains were joined at a plane and relaxed, from 3 starts. The learned potential PET-MAD then relaxed 15 shaken or shifted copies of one wall, and found no other low form that passed our tests. The step is a climbing elastic band of 7 images, on which one wall moves by 0.75 Å to its next like place, everywhere at once. PET-MAD relaxed 4 starting paths, and DFT 2 of them, with steps that the potential proposed. All that was done again in r²SCAN and PBEsol, each from its own relaxed crystal. The values in LDA and HSE06 are single points on the main method's structures, stretched to each one's own lattice, which tend to agree better than separate relaxations would. Our DFT code's energies are on a 4×2×1 k-mesh through Γ, where the relaxations had it shifted, at a cutoff of 540 eV (510 in HSE06). Its search for lower electronic states was on for each of those points, which were closed shells, without spin. A real wall moves far more easily, by small nuclei and with the help of heat.", "numerical_checks": "In a few early wurtzites and PbTiO₃, VASP's wall energies and barriers on the same structures lay within 3% of these. In 19 walls a search three times as wide changed no energy by over 0.1%, and lowered no barrier by over 3.4 mJ/m² (7%). In short cells of 17 wurtzites and PbTiO₃ the RPA's wall energies lay 3 to 14% over r²SCAN's, and its barriers within 9%. In AgI, CuI and CuBr its energies were 25 to 290% higher, and its barriers up to 41%. In nine fluorites its energies lay within 3%, but for the Pbca wall's, which were about 10 mJ/m² (35 to 71%) lower, and its barriers were up to 54% higher. In longer cells GaN's values moved by under 1%, and the energy and barrier of PbTiO₃'s 90° wall by 1.5 and 11%.", "series": ["The 180° wall on (31-40), an IDB* with a kink every 3½ cells, whose step moves those kinks, in bulk GaN that is strained across its polar axis, changing the biaxial strain"], "lab_check": "No measured barrier or binding energy was found, nor any directly measured wall energy, so those are unchecked. The main method met five of six marks on walls' structure and gap, which were set beforehand. At GaN's (10-10) wall one domain's Ga layers lie 7.5 pm along c from the other's N layers, against a measured 8 ± 1 (7% less), and the wall expands by 4.7 pm, against 0 ± 4, which is the miss (1.7% of the planes' spacing; Labat et al., doi:10.1021/acsnano.5b03857). That plane is lower than (11-20), as is seen. The gap there is unchanged within 0.4%, where luminescence suggests a fall of 0.55% (arXiv:1607.04036). That met its mark only barely, so small changes of a gap shouldn't be trusted. In GaN with 31% Sc, the steps between facing columns are 2% larger for the metals, and 15% smaller for N, than those imaged in a film that its authors modelled at that share (arXiv:2312.08645).", "wall_energy_mJ_per_m2": {"r²SCAN+rVV10": 428.5, "r²SCAN": 402.3, "PBEsol": 399.7, "LDA": 436.9, "HSE06": 388.1}, "barrier_to_one_step_mJ_per_m2": {"r²SCAN+rVV10": 181.9, "r²SCAN": 179.6, "PBEsol": 174.5, "LDA": 186.3, "HSE06": 180.3}, "agreement": "The methods agree on the sign of the wall's energy, and span 11% of the largest value. The methods agree on the sign of the barrier, and span 6% of the largest value.", "frame": "The wall lies in the xy plane, with the domain A above it and B below, and a step moves it upwards, so that B grows. From the non-polar parent, A's cations are shifted against its anions towards +x, and B's towards −x, and at a 90° wall both towards +z as well. A row is a line of atoms along x.", "in_r²SCAN+rVV10": {"single_domain": {"lattice_Å": {"a": 3.113, "c": 5.225}, "tensile_stress_GPa": {"a": -9.7, "c": 0.0}, "change_of_polarisation_as_the_wall_passes_by_Berry_phases_µC_per_cm2": 285.3}, "expansion_across_the_wall_pm": 5, "offset_of_A's_cation_lattice_from_B's_along_x_and_y_pm": [75, 0], "rows_across_the_wall": {"columns": "element, height above the wall (Å), shift along x (Å) from the middle of its three anions in the basal plane and the two along c", "rows": ["Ga -6.1 -0.672", "Ga -5.9 -0.672", "Ga -5.4 -0.671", "Ga -5.1 -0.670", "Ga -4.6 -0.675", "Ga -4.4 -0.670", "Ga -3.9 -0.678", "Ga -3.6 -0.673", "Ga -3.1 -0.677", "Ga -2.9 -0.675", "Ga -2.4 -0.678", "Ga -2.1 -0.673", "Ga -1.6 -0.533", "Ga -1.4 -0.676", "Ga -0.9 -0.535", "Ga -0.6 -0.532", "Ga -0.1 -0.534", "Ga 0.1 0.534", "Ga 0.6 0.532", "Ga 0.9 0.535", "Ga 1.4 0.676", "Ga 1.6 0.533", "Ga 2.1 0.673", "Ga 2.4 0.678", "Ga 2.9 0.675", "Ga 3.1 0.677", "Ga 3.6 0.673", "Ga 3.9 0.678", "Ga 4.4 0.669", "Ga 4.6 0.676", "Ga 5.1 0.670", "Ga 5.4 0.672", "Ga 5.9 0.672", "Ga 6.1 0.671", "Ga 6.6 0.672"]}, "bonds_and_charges": {"about": "An ion's neighbours are the counter-ions within 1.27 times the mean of its three shortest bonds.", "in_a_domain": {"Ga": {"ions_by_number_of_neighbours": {"4": 2}, "shortest_mean_longest_bond_Å": [1.919, 1.924, 1.941], "least_and_most_Bader_charge": [1.68, 1.68]}, "N": {"least_and_most_Bader_charge": [-1.68, -1.68]}}, "within_2.9_Å_of_the_wall": {"Ga": {"ions_by_number_of_neighbours": {"4": 16}, "shortest_mean_longest_bond_Å": [1.88, 1.916, 1.971], "least_and_most_Bader_charge": [1.68, 1.69]}, "N": {"least_and_most_Bader_charge": [-1.69, -1.68]}}, "the_same_at_the_top_of_the_step": {"Ga": {"ions_by_number_of_neighbours": {"3": 1, "4": 15}, "shortest_mean_longest_bond_Å": [1.857, 1.914, 2.039], "least_and_most_Bader_charge": [1.65, 1.7]}, "N": {"least_and_most_Bader_charge": [-1.72, -1.67]}}}, "step": {"wall's_area_in_the_cell_Å2": 58.7, "images'_energies_meV": [0, 247, 572, 666, 576, 666, 573, 250, 0], "share_of_the_step's_dipole_by_formal_charges": [0.0, 0.12, 0.24, 0.34, 0.5, 0.66, 0.76, 0.88, 1.0], "furthest_move": "Ga, by 0.71 Å", "order": "The cell's 2 moving rows go one after another.", "field_that_would_tilt_every_image_below_the_start_to_first_order_MV_per_cm": 30.0}}, "in_r²SCAN": {"lattice_Å": {"a": 3.12, "c": 5.234}, "tensile_stress_GPa": {"a": -9.7, "c": 0.0}, "change_of_polarisation_as_the_wall_passes_by_Berry_phases_µC_per_cm2": 283.6}, "in_PBEsol": {"lattice_Å": {"a": 3.119, "c": 5.236}, "tensile_stress_GPa": {"a": -9.2, "c": 0.0}, "change_of_polarisation_as_the_wall_passes_by_Berry_phases_µC_per_cm2": 284.2}, "band_edges": {"about": "On the k-mesh, with the potentials lined up in the middles of the domains.", "r²SCAN+rVV10": {"gap_of_a_single_domain_eV": 2.437, "gap_of_the_cell_with_walls_eV": 2.512, "shifts_of_its_valence_and_conduction_edges_eV": [-0.02, 0.06]}, "HSE06": {"gap_of_a_single_domain_eV": 3.313, "gap_of_the_cell_with_walls_eV": 3.393, "shifts_of_its_valence_and_conduction_edges_eV": [-0.02, 0.06]}}, "structure_in_r²SCAN+rVV10": {"about": "The atoms within 5.5 Å of the plane where the domains were joined, in Å.", "cell": [[5.225, 0.0, 0.0], [0.0, 11.225, 0.0], [0.0, 6.467, 26.273]], "atoms": ["Ga 2.161 5.091 -5.387", "N 0.220 5.090 -5.386", "Ga -0.451 0.340 -5.130", "N 2.832 0.341 -5.131", "Ga 2.158 2.070 -4.643", "N 0.219 2.070 -4.639", "Ga -0.450 8.542 -4.381", "N 2.833 8.541 -4.383", "Ga 2.156 -0.959 -3.894", "N 0.219 -0.957 -3.887", "Ga -0.453 5.523 -3.641", "N 2.832 5.519 -3.641", "Ga 2.158 7.243 -3.142", "N 0.219 7.245 -3.135", "Ga -0.453 2.499 -2.890", "N 2.839 2.507 -2.898", "Ga 2.157 4.223 -2.392", "N 0.225 4.221 -2.398", "Ga -0.452 -0.522 -2.132", "N 2.844 -0.526 -2.147", "Ga 2.180 1.195 -1.693", "N 0.210 1.196 -1.684", "Ga -0.454 7.687 -1.382", "N 2.844 7.679 -1.395", "Ga 2.181 9.396 -0.933", "N 0.212 9.400 -0.926", "Ga -0.432 4.696 -0.674", "N 2.828 4.680 -0.675", "Ga 2.181 6.373 -0.177", "N 0.217 6.388 -0.171", "Ga 0.273 1.645 0.177", "N 2.238 1.630 0.171", "Ga 2.887 3.322 0.674", "N -0.373 3.338 0.675", "Ga 0.274 9.846 0.935", "N 2.243 9.843 0.928", "Ga 2.909 0.331 1.383", "N -0.389 0.338 1.395", "Ga 0.275 6.824 1.693", "N 2.245 6.822 1.684", "Ga 2.907 8.540 2.134", "N -0.389 8.544 2.149", "Ga 0.298 3.795 2.391", "N 2.230 3.797 2.397", "Ga 2.908 5.519 2.889", "N -0.384 5.511 2.898", "Ga 0.297 0.774 3.143", "N 2.236 0.772 3.137", "Ga 2.908 2.495 3.641", "N -0.377 2.499 3.640", "Ga 0.299 8.976 3.897", "N 2.236 8.974 3.889", "Ga 2.905 10.701 4.384", "N -0.378 10.702 4.385", "Ga 0.297 5.948 4.642", "N 2.236 5.948 4.639", "Ga 2.906 7.677 5.132", "N -0.378 7.676 5.134", "Ga 0.295 2.927 5.385", "N 2.235 2.928 5.385"]}, "run_times": ["r²SCAN+rVV10 relaxation of the unit cell in our DFT code, with starts or steps proposed by the learned potential PET-MAD, and its Berry phases, 2 runs (4 atoms): 25 to 32 s each on 8 vCPUs (AMD EPYC).", "r²SCAN+rVV10 relaxations and elastic bands of a clean wall in our DFT code, with starts or steps proposed by the learned potential PET-MAD (140 atoms): 2,417 s on 8 vCPUs (AMD EPYC).", "r²SCAN+rVV10 single points in our DFT code, with a search for lower electronic states (140 atoms): 183 s on 8 vCPUs (AMD EPYC).", "LDA relaxation of the unit cell in our DFT code, with starts or steps proposed by the learned potential PET-MAD, and its Berry phases, 2 runs (4 atoms): 28 to 38 s each on 8 vCPUs (AMD EPYC).", "LDA single points in our DFT code, with a search for lower electronic states (140 atoms): 177 s on 8 vCPUs (AMD EPYC).", "HSE06 relaxation of the unit cell in our DFT code, with starts or steps proposed by the learned potential PET-MAD, 2 runs (4 atoms): 28 s each on 8 vCPUs (AMD EPYC).", "HSE06 single points in our DFT code, with a search for lower electronic states (140 atoms): 71 s on one H200.", "r²SCAN relaxation of the unit cell in our DFT code, with starts or steps proposed by the learned potential PET-MAD, and its Berry phases, 2 runs (4 atoms): 25 to 29 s each on 8 vCPUs (AMD EPYC).", "r²SCAN relaxations and elastic bands of a clean wall in our DFT code, with starts or steps proposed by the learned potential PET-MAD (140 atoms): 1,666 s on 8 vCPUs (AMD EPYC).", "r²SCAN single points in our DFT code, with a search for lower electronic states (140 atoms): 182 s on 8 vCPUs (AMD EPYC).", "PBEsol relaxation of the unit cell in our DFT code, with starts or steps proposed by the learned potential PET-MAD, and its Berry phases, 2 runs (4 atoms): 22 to 30 s each on 8 vCPUs (AMD EPYC).", "PBEsol relaxations and elastic bands of a clean wall in our DFT code, with starts or steps proposed by the learned potential PET-MAD (140 atoms): 1,543 s on 8 vCPUs (AMD EPYC).", "PBEsol single points in our DFT code, with a search for lower electronic states (140 atoms): 233 s on 8 vCPUs (AMD EPYC)."]}